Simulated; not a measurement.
{"formula": "Co6Ga5Al", "space_group": "Cmmm", "property": "a calculation that gave no result", "of": {"calculation": "magnetocrystalline anisotropy", "settings": {"functional": "r2SCAN", "self-consistent": false}}, "method": {"name": "magnetocrystalline anisotropy, for the crystal as relaxed in r²SCAN", "program": "dft"}, "notes": ["The remaining notes are on the crystal's structure and ground state.", "r²SCAN can give a metal moments that are too large, or that the real one lacks, and can choose the wrong order."], "structure": {"cell": {"a": 4.069, "b": 12.202, "c": 5.602}, "sites": [["Co", "4k", 0, 0, 0.2484], ["Co", "8n", 0, 0.333, 0.2501], ["Ga", "2b", 0.5, 0, 0], ["Ga", "4i", 0, 0.1666, 0], ["Ga", "4j", 0, 0.1648, 0.5], ["Al", "2c", 0.5, 0, 0.5]], "relaxed_in": "r²SCAN", "starting_structure": "a calculated one from the Alexandria database"}, "ground_state": {"method": "r²SCAN", "program": "dft", "energy_above_hull_meV_per_atom": 0, "magnetic_order": "antiferromagnetic"}, "notes_on_the_results": {"notes": ["The anisotropy is not settled, since the spins' response to spin–orbit coupling comes out unstable. An unstable response may be the method's fault, or the calculated collinear order may be no minimum."]}, "run_times": {"this_calculation": ["r²SCAN single point with force-theorem magnetic anisotropy, stopped by an error, 3 runs (12 atoms, 324 k-points, spin-polarised): 84 s to 2.5 min each on 16 vCPUs (AMD EPYC), summing to 5.6 min."]}}